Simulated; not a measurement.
{"formula": "C2H4O2", "space_group": "Pna2_1", "property": "effective masses", "method": {"name": "r²SCAN+rVV10 without spin–orbit coupling or phonons, as the bare bands' conductivity masses, averaged over each edge's carriers at 300 K", "program": "The DFT code and BoltzTraP2 26.3.1"}, "notes": ["A carrier's mass is the harmonic mean over directions.", "The distance to the next band is the least at one k-point, among the states within 0.1 eV of the edge.", "The remaining notes are on the crystal's structure and ground state.", "In a crystal of molecules, the gap in r²SCAN+rVV10 was typically 35 to 45% narrower than by G₀W₀ in our tests."], "values": {"electron_mass_mₑ": 9.9, "electron_masses_by_direction_mₑ": {"along c": 7.3, "along b": 8.9, "along a": 18}, "electron_density_of_states_mass_mₑ": 10, "effective_density_of_conduction_states_at_300_K_per_cm3": 8.1e+20, "conduction_bottom_at": "Γ", "distance_to_the_next_conduction_band_eV": 0.0, "hole_mass_mₑ": 8.7, "hole_masses_by_direction_mₑ": {"along c": 4.6, "along b": 9.6, "along a": 45}, "hole_density_of_states_mass_mₑ": 12, "effective_density_of_valence_states_at_300_K_per_cm3": 1.1e+21, "valence_top_at": "Γ", "distance_to_the_next_valence_band_eV": 0.0}, "structure": {"cell": {"a": 13.144, "b": 3.784, "c": 5.61}, "sites": [["C", "4a", 0.0899, 0.1118, 0], ["C", "4a", 0.164, 0.1929, 0.1932], ["H", "4a", 0.0279, -0.0458, 0.0742], ["H", "4a", 0.0562, 0.3556, 0.9333], ["H", "4a", 0.1271, -0.0332, 0.8574], ["H", "4a", 0.1809, 0.4456, 0.4869], ["O", "4a", 0.1263, 0.3891, 0.3654], ["O", "4a", 0.2475, 0.5874, 0.6992]], "relaxed_in": "r²SCAN+rVV10", "starting_structure": "a measured one from the Crystallography Open Database"}, "ground_state": {"method": "r²SCAN+rVV10", "program": "dft", "energy_above_hull_meV_per_atom": 109, "magnetic_order": "none"}, "notes_on_the_results": {"notes": ["The remaining notes are on the crystal's structure and ground state.", "Its volume ends 6% smaller than in the measured structure from which it began. The calculation leaves out thermal and zero-point expansion."], "on_the_method": {"known_error": "We have no test on crystals of molecules or on bands as narrow as its electrons' and holes', whose masses depend strongly on the functional, and whose real carriers often hop as small polarons."}}, "run_times": {"this_property": ["r²SCAN+rVV10 single point with band energies, 5 runs (32 atoms, 32 k-points): from 8 s (bands at 26 k-points) to 27 s (bands at 320 k-points) on 16 vCPUs (AMD EPYC), summing to 91 s.", "r²SCAN+rVV10 single point with band energies (32 atoms, 32 k-points, bands at 1 k-point): 12 s on 4 vCPUs (AMD EPYC).", "BoltzTraP2, band interpolation and Boltzmann transport (32 atoms, 8 bands, 320 irreducible k-points): 5 s on 4 vCPUs (Intel Xeon).", "Together these used 25 vCPU-minutes."]}}